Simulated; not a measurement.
{"formula": "Sc2Mg2CuAgAu2", "space_group": "P-4m2", "property": "surface energy and work function", "of": {"face": "(1 0 0)", "terminations": ["ScMgCuAu, with ScMgAgAu at 2.33 Å beneath it as cut", "ScMgAgAu, with ScMgCuAu at 2.32 Å beneath it as cut"]}, "method": {"name": "r²SCAN on a slab", "program": "dft", "known_error": "In our r²SCAN tests, work functions were 0.2 eV too low on average and up to 0.7 (37 faces of 16 crystals), and five elements' mean surface energies within 21% of measurement; compounds' are untested."}, "notes": ["The surface stress is rough: in our test on one face of a metal, it went from 0.8 to 1.9 N/m with the mesh and the thickness.", "The slab's two sides differ, so its energy and stress are their means, and any pair of numbers is in the order of the terminations.", "The slab is bare and stoichiometric. A learned potential (PET-OMat) chose its cut and starting positions, from which r²SCAN relaxed it, with its middle held. A reconstruction may have been missed, and no other thickness was tried.", "The values leave out spin–orbit coupling."], "structure": {"cell": {"a": 4.65, "c": 6.613}, "sites": [["Sc", "2g", 0, 0.5, 0.2407], ["Mg", "2g", 0, 0.5, 0.7545], ["Cu", "1a", 0, 0, 0], ["Ag", "1c", 0.5, 0.5, 0.5], ["Au", "1b", 0.5, 0.5, 0], ["Au", "1d", 0, 0, 0.5]], "relaxed_in": "r²SCAN", "starting_structure": "a calculated one from the Open Quantum Materials Database", "slab": {"atoms": 24, "thickness_A": 13.9, "surface_cell": {"a": 4.65, "b": 6.61, "gamma": 90.0}}}, "values": {"mean_surface_energy_J_per_m2": 1.18, "work_function_eV": [3.71, 3.87], "mean_tensile_surface_stress_averaged_over_directions_N_per_m": 0.9, "outer_atoms_move_out_from_slab_middle_A": [{"Sc": 0.04, "Mg": 0.03, "Cu": -0.23, "Au": -0.2}, {"Sc": -0.07, "Mg": -0.03, "Ag": -0.01, "Au": -0.16}]}, "ground_state": {"method": "r²SCAN", "program": "dft", "energy_above_hull_meV_per_atom": 16, "magnetic_order": "none"}, "notes_on_the_results": {"notes": ["The cut breaks 13.0 Sc–Mg (3.29 Å), 6.5 Ag–Au (3.29 Å), 6.5 Cu–Au (3.29 Å), 6.5 Mg–Au (2.84 to 2.87 Å), 6.5 Sc–Au (2.82 to 2.89 Å), 3.3 Mg–Ag (2.87 Å), 3.3 Mg–Cu (2.84 Å), 3.3 Sc–Ag (2.89 Å) and 3.3 Sc–Cu (2.82 Å) bonds per nm², for the two new faces together."]}, "run_times": {"this_property": ["The learned potential PET-OMat, first guess at the structure, which DFT may not use (8 atoms): 8 s on 4 vCPUs (AMD EPYC).", "The learned potential PET-OMat, screening and relaxations of candidate slabs, 4 runs (at most 112 atoms): from 22 s (1 face) to 3.2 min (13 faces) on 16 vCPUs (AMD EPYC), summing to 4.7 min.", "r²SCAN relaxation in a fixed cell, 5 runs (cell with vacuum): from 31 s (16 atoms, 64 k-points, 4 steps) to 2.0 min (32 atoms, 36 k-points, 4 steps) on 16 vCPUs (Intel Xeon), summing to 6.4 min.", "r²SCAN single point, 7 runs: from 24 s (16 atoms, 144 k-points, cell with vacuum) to 3.4 min (48 atoms, 42 k-points, cell with vacuum) on 16 vCPUs (Intel Xeon), summing to 11 min.", "r²SCAN single point, 3 runs (8 atoms): from 77 s to 3.2 min (both of those: 1,512 k-points) on 4 vCPUs (Intel Xeon), summing to 5.9 min.", "Together these used 6.3 vCPU-hours.", "These runs were for 5 cuts of its faces together."]}}